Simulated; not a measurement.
{"fragment": "Al(acac)(CH3)", "formula": "AlC6H10O2", "abbreviations": {"acac": "acetylacetonate, C5H7O2"}, "face": "RhAl(110)", "about": "Part of a network of reactions for the thermal atomic layer deposition of RhAl on itself. The slab was cut from the crystal at rev-vdW-DF2's lattice (a = 2.990 Å), and is 6.4 Å thick, with its lowest 50% of atoms held and Al and Rh outermost. In rev-vdW-DF2 it had the lowest surface energy of 8 endings of 5 low-index faces that aren't polar, each in its smallest cell, at chemical potentials midway between those of the film's equilibria with its two neighbouring solids. In rev-vdW-DF2's tests of this slab with Cl, CO and an adatom, a finer k-mesh than the energies' moved an energy of adsorption by up to 0.04 eV (2.3%), a wider cell (where the site was the same) by 0.009 eV (0.5%), and more held layers by 0.06 eV (3.7%), where the percentages are of those energies' mean size.", "method": "Plane-wave PAW DFT. rev-vdW-DF2 made the structures and vibrations, from starts that learned potentials proposed, and r²SCAN+rVV10, optB88-vdW and RPBE are single points on those structures. optB88-vdW is close kin to rev-vdW-DF2, so their agreement shows little, and RPBE has no dispersion, so it binds large fragments too weakly. A star marks what is adsorbed. Each fragment is alone in its cell on a clean face, where a film that grows is crowded and rough. Energies are electronic, with no zero-point energy unless they say so. The slab is Al32Rh32, with its lowest 32 atoms held, in a cell of 1.01 nm² by 25 Å, with a dipole correction. Its k-mesh is 2×2 shifted for structures and 3×3 for energies, which are extrapolated from a Gaussian smearing of 0.2 eV. Each energy had a search for lower electronic states. rev-vdW-DF2's also tested for a magnet, and the other methods have spin only where it found one. Free molecules and solids were relaxed in rev-vdW-DF2 too, in cells and meshes of their own, and each method has one cutoff for them and the slab. Atoms count as bonded within 1.22 times the sum of their covalent radii plus 0.1 Å, and hollows of different stacking aren't told apart. Wavenumbers are with the slab held still, so by the reduced mass the stretch of a bond to one of its atoms is too low, by up to about half where that atom is much the lighter.", "search": "The learned potential PET-MAD relaxed 64 starts, which were made by docking it at random sites. It then tried 32 changes to the lowest. Another learned potential relaxed 96 more starts. DFT relaxed 5 of the proposed structures.", "known_errors": ["Against 9 binding energies of H, O and small molecules on Ru, Rh and Ir, derived from measurements, the mean absolute error was 0.33 eV (29% of the mean size) in rev-vdW-DF2, 0.49 (43%) in r²SCAN+rVV10, 0.33 (29%) in optB88-vdW and 0.29 (25%) in RPBE. In rev-vdW-DF2, all of them were too strong. RPBE's error is mostly that of NH₃ and two alkanes, which it binds too weakly or not at all. In rev-vdW-DF2, 7 differences between them of over 0.2 eV (0.61 on average) were 25% off, and 100% had the right sign. So rev-vdW-DF2 missed our pass mark (0.2 eV and 25%, with differences under 50% off and 85% right in sign). Trends between faces are barely tested. No measured case had a halogen, a precursor or a large ligand, or was on Mo or a compound.", "In all 26 whole reactions that were checked against tabulated enthalpies (of metal halides, carbonyls and RuO₄), all four methods put the way from the gaseous precursor to the film too far uphill, by a mean 1.6 to 1.9 eV a molecule (47% to 57% of the mean size). Their spread doesn't show this error, and how it's shared among the steps is unknown.", "A random 75 early fragments were searched again, about three times as hard and from another seed. In rev-vdW-DF2 that found a state over 0.1 eV lower (3% of a mean formation energy) in 6 of them, by at most 0.8 eV. The larger ones among them had had about 50 to 65 starts on PET-MAD, where later ones have 112."], "formation_energy_eV": {"reaction": "Al(solid) + 6 CH4(g) + 2 H2O(g) → Al(acac)(CH3)* + 9 H2(g)", "rev-vdW-DF2": 2.18, "r²SCAN+rVV10": 2.6, "optB88-vdW": 1.88, "RPBE": 5.17, "range": "3.29 eV, 111% of their mean size (0.72 eV without RPBE)", "signs": "agree"}, "in_rev-vdW-DF2": {"bonded": "Al to 2 Al and 1 Rh; C to 1 Rh (×3); O to 1 Al (×2)", "bonds_to_the_slab_Å": {"Al1–Rh(s)": [2.51], "Al1–Al(s)": [2.77, 2.91], "C10–Rh(s)": [2.24], "O11–Al(s)": [1.95], "C12–Rh(s)": [2.25], "C14–Rh(s)": [2.24], "O19–Al(s)": [1.87]}, "own_bonds_Å": {"Al1–C2": 1.96, "C6–C10": 1.51, "Al1–O11": 1.88, "C10–O11": 1.42, "C10–C12": 1.43, "C12–C14": 1.48, "C14–C15": 1.52, "Al1–O19": 1.88, "C14–O19": 1.45}, "bader_charge_e": -0.52, "bader_charges_e": {"Al1": 2.25, "C2": -0.71, "C6": 0.04, "C10": 0.38, "O11": -1.41, "C12": -0.09, "C14": 0.33, "C15": 0.04, "O19": -1.42}, "work_function_eV": {"clean": 5.05, "with_it": 4.36}, "d_band_centre_of_the_bonded_atoms_when_clean_eV": -1.61, "largest_move_of_a_slab_atom_Å": 0.22, "poses_and_their_eV_above_it_on_the_structures_mesh": [["Al to 2 Al and 1 Rh; C to 1 Rh (×3); O to 1 Al (×2)", 0.0], ["Al to 1 Al and 1 Rh; C to 1 Rh (×2); O to 1 Al", 0.19], ["Al to 2 Al and 1 Rh; O to 1 Al (×2); C to 1 Rh", 0.23]], "structure_Å": "Al1 0.00 0.00 2.12; C2 -0.68 0.42 3.90; H3 -0.59 1.49 4.12; H4 -0.14 -0.14 4.68; H5 -1.75 0.16 3.98; C6 4.02 -0.49 2.83; H7 4.48 0.42 2.41; H8 3.71 -0.26 3.87; H9 4.78 -1.29 2.86; C10 2.80 -0.91 2.05; O11 1.87 0.16 1.99; C12 2.41 -2.28 2.04; H13 3.16 -2.96 2.48; C14 1.07 -2.88 1.92; C15 0.67 -3.79 3.07; H16 0.62 -3.20 4.00; H17 -0.32 -4.23 2.88; H18 1.39 -4.60 3.19; O19 0.08 -1.84 1.73; Al(s) 1.99 0.81 0.16; Al(s) 0.17 -1.62 -0.12; Rh(s) -0.62 0.85 -0.17; Rh(s) 3.03 -1.68 -0.04; Rh(s) 1.23 -4.00 -0.03"}, "run_times": ["a search for a fragment's poses with the learned potential PET-MAD (83 atoms): 327 s on 16 vCPUs (AMD EPYC).", "relaxations with a learned potential, and not DFT (83 atoms): 22 s on one shared H100.", "rev-vdW-DF2 relaxation of a slab, 6 runs (64 to 83 atoms): 21 to 264 s each on 16 vCPUs (AMD EPYC).", "rev-vdW-DF2 single point on a slab, with a search for lower electronic states, 3 runs (64 to 83 atoms): 12 to 153 s each on 16 vCPUs (AMD EPYC).", "r²SCAN+rVV10 single point on a slab, with a search for lower electronic states, 2 runs (64 to 83 atoms): 72 to 108 s each on 16 vCPUs (AMD EPYC).", "optB88-vdW single point on a slab, with a search for lower electronic states, 2 runs (64 to 83 atoms): 21 to 48 s each on 16 vCPUs (AMD EPYC).", "RPBE single point on a slab, with a search for lower electronic states, 2 runs (64 to 83 atoms): 18 to 34 s each on 16 vCPUs (AMD EPYC).", "rev-vdW-DF2 force constants of an adsorbate by finite differences in the DFT code, 4 runs (83 atoms): 239 to 302 s each on 16 vCPUs (AMD EPYC)."]}